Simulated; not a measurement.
{"formula": "Ti2RhPd", "space_group": "P4/mmm", "property": "optical response and colour of a metal", "method": {"name": "r²SCAN", "program": "dft", "known_error": "In our tests on 21 metals, its reflectance near 633 nm missed the measured one by 4 percentage points in the median, but by 19 to 28 in copper, TiN and AuAl₂, and in an earlier test by 38 in VN."}, "notes": ["The spectrum is that of independent particles, without local fields or spin–orbit coupling. The free electrons' damping isn't calculated, but taken as 0.1 eV. The transitions between bands are smeared by 0.1 eV, and their lifetimes, which would smooth peaks and dips, are left out.", "A reflectance is a flat surface's at normal incidence, and the colour is that of its mirror reflection in daylight. They and ε are means over polarisations. The film is free-standing and has that mean ε, and the sunlight is AM1.5G. The sphere is far smaller than the wavelength, and a value for a range is a mean over photon energy. The dip is the lowest clear local minimum from 390 to 750 nm, and its place is only rough.", "These are the figures of the magnetic order that is given, and can change much with that order. The plasma energy and colour can be far off if the moments are false.", "The lowest plasmon is taken as the first energy at which ε₁ rises through zero with an ε₂ under 2, or under 5 if that zero is sharp. The strongest peak of energy loss can lie far higher. Over 8 eV ε₁ often grazes zero, so the plasmon can be many eV wide, and another zero could have counted. Its energy hasn't been tested against measurement.", "The remaining notes are on the crystal's structure and ground state.", "r²SCAN can give a metal moments that are too large, or that the real one lacks, and can choose the wrong order."], "structure": {"cell": {"a": 4.075, "c": 3.63}, "sites": [["Ti", "2e", 0, 0.5, 0.5], ["Rh", "1a", 0, 0, 0], ["Pd", "1c", 0.5, 0.5, 0]], "relaxed_in": "r²SCAN", "starting_structure": "a calculated one from the Alexandria database"}, "values": {"unscreened_plasma_energy_of_free_electrons_eV": 4.79, "least_unscreened_plasma_energy_over_polarisations_eV": 4.73, "polarisation_of_plasmon_and_onset": "none, as they are those of the mean ε", "lowest_plasmon_eV": 11.47, "interband_onset_eV": null, "reflectance_percent": {"450 nm": 48, "550 nm": 50, "633 nm": 55, "650 nm": 56}, "permittivity_at_633_nm": {"ε1": -3.7, "ε2": 18}, "dip_in_reflectance": {"wavelength_nm": 470, "reflectance_percent": 47}, "interband_ε2": {"0.5 eV": 48, "0.75 eV": 34, "1 eV": 44, "1.25 eV": 34, "1.5 eV": 25, "2 eV": 17, "3 eV": 16, "5 eV": 11}, "plasmonic_quality_−ε1/ε2_at_633_nm": 0.2, "colour_CIELAB": {"L*": 76, "a*": 3, "b*": 2, "C*": 4}, "sunlight_absorbed_by_an_opaque_piece_percent": 39, "daylight_through_a_10_nm_film_percent": 26, "width_of_hyperbolic_range_eV": 0.0, "absorption_of_a_small_sphere_in_water_um2_per_um3": {"400 to 700 nm": 14, "700 to 1350 nm": 5.0}, "mean_interband_ε2_from_800_to_2500_nm": 36}, "ground_state": {"method": "r²SCAN", "program": "dft", "energy_above_hull_meV_per_atom": 50, "magnetic_order": "antiferromagnetic"}, "notes_on_the_results": {"notes": ["The free electrons' plasma energy is 4.79 eV (4.7 across c and 4.9 along c). The mean ε₁ first rises through zero at 2.28 eV, but with an ε₂ of 17 that is too damped to count as a plasmon. The lowest zero that is sharp, or has little loss, is the plasmon at 11.47 eV.", "The mean ε₂ of the transitions between bands is already over 1 at 0.3 eV, the lowest energy that is looked at, so no onset is given. A clear window, in which it stays under 1 just above the plasmon, is looked for only where the plasmon lies under 5 eV.", "At 633 nm, by axis, ε is −5.2 + 21i across c and −0.68 + 12i along c. Depending on the polarisation, it reflects 60% across c and 46% along c, a contrast of 14 points.", "The absorption of a small sphere of it in water has no strong, clear peak between 0.5 and 5 eV, but rises to 47 μm² per μm³ by 5 eV. The sphere's plasmon needs ε₁ near −3.5 and a small ε₂.", "From 3.29 eV to 4.17 eV, ε₁ is negative for one polarisation and positive for another, and that is the widest of several such stretches. But to count as hyperbolic it has to be larger in size than ε₂ in both, and no such range is 0.05 eV wide. Within that stretch it comes nearest at 3.88 eV, where ε is −5.2 + 14i across c and 6.5 + 18i along c."]}, "run_times": {"this_property": ["r²SCAN single point with independent-particle optics (8 atoms, 1,728 k-points, 140 bands, k·p interpolation between the k-points, spin-polarised): 1.9 min on 16 vCPUs (Intel Xeon)."]}}